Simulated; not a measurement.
{"formula": "Tl2HgSnTe4", "space_group": "I-42m", "property": "Bader charges", "method": {"name": "r²SCAN+rVV10, with Bader's analysis of the density", "program": "our DFT code", "known_error": "In our tests on over 100 crystals, our DFT code's and VASP's mean charges of an element differed by 0.01 e in the median, and by about 0.3 e at most, in perchlorates, where our DFT code's match a calculation with all the electrons."}, "notes": ["A Bader charge is not an oxidation state: in a salt it's usually smaller, and in an alloy it also counts how the atoms share the space.", "Our own script averages the atoms' charges, and gives any maximum of the density on a bond between two like atoms of a non-metal or metalloid to those atoms.", "The values leave out spin–orbit coupling."], "caution": "The crystal's structure or ground state is in some doubt; see the notes after the results.", "structure": {"cell": {"a": 8.491, "c": 7.223}, "sites": [["Tl", "4c", 0, 0.5, 0], ["Hg", "2a", 0, 0, 0], ["Sn", "2b", 0, 0, 0.5], ["Te", "8i", 0.1819, 0.1819, 0.2606]], "relaxed_in": "r²SCAN+rVV10", "starting_structure": "a measured one from the Crystallography Open Database"}, "values": {"mean_charges_e": {"Tl": 0.49, "Hg": 0.17, "Sn": 0.8, "Te": -0.49}, "mean_basin_volumes_Å3": {"Tl": 29.3, "Hg": 26.2, "Sn": 23.4, "Te": 38.0}}, "ground_state": {"method": "r²SCAN+rVV10", "program": "our DFT code", "energy_above_hull_meV_per_atom": 0, "magnetic_order": "none"}, "notes_on_the_results": {"notes": ["The remaining notes are on the crystal's structure and ground state.", "In r²SCAN+rVV10, a gap as narrow as this crystal's is often half the real one, or less."]}, "run_times": {"this_property": ["Our DFT code, r²SCAN+rVV10 single point with Bader charges (8 atoms, 144 k-points): 25 s on 4 vCPUs (AMD EPYC)."]}}